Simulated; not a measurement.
{"formula": "TeSe2", "space_group": "R-3m", "property": "lattice thermal conductivity", "of": {"temperature_K": 300}, "method": {"name": "the phonons' Boltzmann equation by relaxation times, with three-phonon and isotope scattering, and wave-like tunnelling between branches, on forces from r²SCAN+rVV10", "program": "The DFT code and phono3py 4.13, with our own scripts for the force constants", "known_error": "In our tests near 300 K, some in PBEsol, crystals that were too anharmonic for this method or had imaginary modes came out at 0.3 to 4 times the measured value."}, "notes": ["An element's sites are numbered in the order in which the structure lists them.", "Wavevectors q are in the reciprocal axes of the conventional cell.", "The values leave out spin–orbit coupling.", "The remaining notes are on the crystal's structure and ground state.", "The ground state's two gaps alone don't show whether spin–orbit coupling has inverted the bands.", "With spin–orbit coupling a gap in r²SCAN+rVV10 is usually too narrow, unless the bands are inverted, so it needn't be nearer the real one than the gap without."], "caution": "Some of these results are doubtful; see the notes after them.", "structure": {"cell": {"a": 3.937, "c": 37.108}, "sites": [["Te", "3a", 0, 0, 0], ["Te", "3b", 0, 0, 0.5], ["Se", "6c", 0, 0, 0.1217], ["Se", "6c", 0, 0, 0.2884]], "relaxed_in": "r²SCAN+rVV10", "starting_structure": "a calculated one from the Alexandria database"}, "values": {"conductivity_W_per_m_K": null}, "ground_state": {"method": "r²SCAN+rVV10", "program": "dft", "energy_above_hull_meV_per_atom": 14, "magnetic_order": "none"}, "notes_on_the_results": {"notes": ["The conductivity isn't settled, since the fitted force constants give imaginary phonons, among them one of 18i cm⁻¹ at q = (1/3, 1/3, 0) (in the Brillouin zone of R-3m), with 64% of its kinetic energy on Se (64% on Se2) and 36% on Te (36% on Te1), so the crystal may be unstable at 0 K in this method, though the error from the fit or the k-points can be as large in a soft mode.", "With the imaginary modes simply left out, phono3py gives 1.5 W/(m K) at 300 K, as a mean over directions, with principal values from 0.46 to 2.0. That is by relaxation times and tunnelling, and without four-phonon scattering. It may be far off, and counts as no value. In our test in DFT, five real crystals with modes of up to 110i cm⁻¹ came out at 0.3 to 1.9 times their measured conductivities.", "A separate calculation of its harmonic spectrum, by frozen waves, found no imaginary mode at its own wavevectors.", "The remaining notes are on the crystal's structure and ground state.", "The crystal's relaxation began in space group C2/m with 6 atoms in the primitive cell, and ended within 0.03 Å of the higher symmetry of space group R-3m.", "The crystal lies 14 meV per atom above another structure of this formula, one from the Materials Project in space group C2, whose strongest bonds, judged by their lengths, form chains.", "In r²SCAN+rVV10, a gap as narrow as this crystal's is often half the real one, or less."]}, "run_times": {"this_property": ["Drawing of randomly displaced supercells: 1 s on 4 vCPUs (Intel Xeon).", "r²SCAN+rVV10 single point, 128 runs: from 10 s (18 atoms, 32 k-points) to 53 s (30 atoms, 54 k-points) on 16 vCPUs, summing to 48 min.", "phono3py, harmonic phonons, after a fit of force constants to given forces (6 atoms, 2,025 q-points): 9 s on 16 vCPUs (AMD EPYC).", "phono3py, phonon Boltzmann transport by relaxation times with three-phonon scattering, after a fit of force constants to given forces (6 atoms, 2,025 q-points): 1.8 min on 16 vCPUs (AMD EPYC).", "Together these used 13 vCPU-hours."]}}